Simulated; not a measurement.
{"formula": "Y3Pd2Zn", "space_group": "P-3m1", "property": "relaxed structure and formation energy", "method": {"name": "r²SCAN", "program": "dft", "known_error": "On alloys and other crystals with few anions or none in our tests, it missed measured formation enthalpies by 0.05 eV per atom and volumes by 1.5% on average. Its competing phases and elements may have used any of our builds. Put on one zero, their energies agreed within 0.13 meV per atom in nine of ten, but about one magnetic run in fifty ended in another state."}, "notes": ["A learned potential took the relaxation's first steps, and DFT finished it. No distortion of lower symmetry was looked for, except any that an order of spins or orbitals brings, so the crystal may be unstable against one.", "The hull is built from a list of measured and predicted phases of these elements, in the same method. Most of those were relaxed by a learned potential and then loosely by DFT, which in a few left the potential's cell as it was.", "In our tests the cohesive energies of 22 transition metals missed by 0.4 eV per atom on average, and a compound carries its elements' errors in proportion.", "The states at the Fermi level are averaged over about 0.1 eV.", "A label such as Y1 counts that element's sites, in the structure's order.", "The formation energy is relative to hcp Y (ferromagnetic in r²SCAN, unlike the real metal; the moments lower that metal by about 40 meV per Y atom), fcc Pd (ferromagnetic in r²SCAN, unlike the real metal; the moments lower that metal by about 10 meV per Pd atom) and hcp Zn."], "values": {"formation_energy_eV_per_atom": -0.711, "energy_above_hull_meV_per_atom": 32, "cohesive_energy_eV_per_atom": 4.38, "band_gap_eV": 0.0, "states_at_fermi_level_per_eV_per_atom": 0.59, "unenhanced_sommerfeld_coefficient_mJ_per_K2_per_mol_of_atoms": 1.39, "density_g_per_cm3": 6.92, "volume_Å3_per_atom": 21.81, "magnetic_order": "none", "dimensions_of_bonding": 3, "is_polar": false, "nearest_neighbours_Å": {"Y–Pd": 2.98, "Y–Zn": 3.05}, "neighbours": {"Y1": "5 Pd (1 at 3.00, 3 at 3.01 and 1 at 3.10 Å), 3 Zn at 3.05 Å and 6 Y (3 at 3.52 and 3 at 3.55 Å)", "Y2": "7 Pd (3 at 3.03, 1 at 3.08 and 3 at 3.09 Å), 1 Zn at 3.06 Å and 6 Y (3 at 3.47 and 3 at 3.52 Å)", "Y3": "4 Pd (1 at 2.98 and 3 at 3.05 Å), 4 Zn (3 at 3.06 and 1 at 3.08 Å) and 6 Y (3 at 3.51 and 3 at 3.55 Å)", "Pd1": "8 Y (2 at 3.00 and 6 at 3.03 Å) and 6 Pd at 3.56 Å", "Pd2": "8 Y (6 at 3.05 and 2 at 3.10 Å)", "Pd3": "8 Y at 2.98 to 3.09 Å, 3 Zn at 3.46 Å and 3 Pd at 3.56 Å", "Zn": "8 Y (3 at 3.05, 4 at 3.06 and 1 at 3.08 Å) and 6 Pd (3 at 3.46 and 3 at 3.54 Å)"}, "lowest_mixture_of_other_formulas": [{"formula": "YPd", "space_group": "Cmcm", "share_of_atoms": 0.667, "formation_energy_eV_per_atom": -0.921, "structure_is_from": "the Materials Project"}, {"formula": "YZn", "space_group": "Pm-3m", "share_of_atoms": 0.333, "formation_energy_eV_per_atom": -0.386}], "energy_above_that_mixture_meV_per_atom": 32}, "structure": {"cell": {"a": 4.978, "c": 12.194}, "sites": [["Y", "2c", 0, 0, 0.2462], ["Y", "2d", "1/3", "2/3", 0.0797], ["Y", "2d", "1/3", "2/3", 0.5827], ["Pd", "1a", 0, 0, 0], ["Pd", "1b", 0, 0, 0.5], ["Pd", "2d", "1/3", "2/3", 0.8274], ["Zn", "2d", "1/3", "2/3", 0.3304]], "relaxed_in": "r²SCAN", "before_relaxation": {"source": "a calculated one from the Alexandria database", "space_group": "P-3m1", "cell": {"a": 5.001, "c": 12.269}, "sites": [["Y", "2c", 0, 0, 0.2463], ["Y", "2d", "1/3", "2/3", 0.0794], ["Y", "2d", "1/3", "2/3", 0.5822], ["Pd", "1a", 0, 0, 0], ["Pd", "1b", 0, 0, 0.5], ["Pd", "2d", "1/3", "2/3", 0.8263], ["Zn", "2d", "1/3", "2/3", 0.3295]]}}, "notes_on_the_results": {"notes": ["Another structure of this formula, one from Alexandria in space group P4/mmm, lies 11 meV per atom below the crystal. That structure has a formation energy of −0.722 eV per atom and 21.7 Å³ per atom, and is listed with 6 atoms in its primitive cell. On its own mesh of k-points, that structure's gap is zero in r²SCAN.", "No lower state came from starting with parallel spins."]}, "run_times": {"relaxation_and_ground_state": ["The learned potential PET-MAD, first guess at the structure, which DFT may not use (12 atoms): 11 s on 4 vCPUs (AMD EPYC).", "r²SCAN single point, 5 runs (12 atoms): from 9 s (144 k-points, light settings) to 32 s (400 k-points) on 4 vCPUs (Intel Xeon), summing to 85 s.", "r²SCAN relaxation (12 atoms, 144 k-points, 4 steps): 8 s on 16 vCPUs (AMD EPYC).", "r²SCAN single point with band energies (12 atoms, 243 k-points, bands at 110 k-points): 22 s on 16 vCPUs (Intel Xeon).", "Together these used 14 vCPU-minutes."]}}